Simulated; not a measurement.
{"material": "amorphous Al₂O₃ on GaAs", "family": "amorphous oxides melted in DFT on cubic channels", "design": {"channel": "GaAs", "host": "Al", "guest": null, "share": 0.5, "nitrogen": 0}, "what": "one periodic stack of amorphous Al₂O₃ and GaAs(001), with two interfaces", "formula": "Al62Ga48As40O105", "method": "A stack is periodic, with two abrupt interfaces on GaAs(001), and has no native oxide, interlayer, hydrogen or fixed charge. Both of the channel's faces end in Ga. The insulator has just enough extra anions to take the electrons of the faces' cut bonds. The insulator was first melted and quenched between the faces by the learned potential PET-MAD. It was melted again by Langevin dynamics in r²SCAN (420 eV, Γ point, steps of 3 fs, every mass set to 25 u), for 3.6 ps at 4500 K, and cooled over 8.1 ps. The channel was held as the potential had left it, and its outer three planes were freed below 1100 K. Then r²SCAN relaxed it for up to about eight steps at one k-point, with the channel's inner planes held, and lined up the two sides by the potentials at their atoms. The insulator's edges are medians over 6 cells of the glass alone, which PET-MAD quenched and r²SCAN relaxed. They are from PBE0 with 1/ε∞ of exact exchange, in one snapshot of PET-MAD's zero-point and 300 K vibrations. The channel's edges are HSE06's at r²SCAN's lattice, with the valence edge raised as spin–orbit coupling raises r²SCAN's. The code is our DFT code, but for the channel's lattice and spin–orbit shift and the glass's ε∞, which are VASP's.", "check_against_measurements": {"summary": "This method failed its check, on eight pairs whose measured values were already known, all by internal photoemission in one group. The insulator's conduction edge over the channel's valence edge was 0.46 eV off about its mean miss (root mean square), where 0.35 was asked. The same stacks gave about 0.6 without the DFT melt, and one value for every pair would give 0.22. The edge lay 0.4 eV too low on silicon, on average, with ZrO₂'s 0.9 eV too low, and 0.4 eV too high on Ge and GaAs. Barriers for holes weren't scored. The channel's gap, which the barrier for electrons subtracts, is unchecked, as are the density, the permittivity and the bonds.", "properties": {}}, "caveats": ["The channel's faces keep much of the shape that the potential gave them. In trials, about three quarters of silicon's bonds to the insulator outlasted the DFT melt, and a third of Ge's and GaAs's. A silica-rich glass may melt only in part, as half or more of a silica layer's bonds outlasted it too.", "A stack has a gap if r²SCAN gives it over 0.3 eV at its one k-point. The others are averaged in, and the mean is unsound if they are the majority.", "By our own rule, a cell is partly crystallised if its cations' strongest Bragg peak is over half a perfect crystal's. Glassy ones have 0.15 to 0.4 of it, and some lie between.", "The hybrid's gaps of these glasses can miss those of real films by about 2 eV either way. Silica's is 9.9 eV against a measured 8.9 (Afanas'ev and Stesmans, 2000)."], "against_photoemission": "In this design's mean, the insulator's conduction edge over the channel's valence edge is 0.31 eV above one group's measured value, and the barrier for holes is 0.88 eV above what follows from that group's gap of the insulator. Without the DFT melt, the insulator's conduction edge over the channel's valence edge is 0.15 eV above one group's measured value, and the barrier for holes is 1.05 eV above what follows from that group's gap of the insulator.", "this_stack": {"electron_barrier_ev": 2.561, "hole_barrier_ev": 3.458, "r2scan_gap_at_one_k_point_ev": 1.805}, "mean_of_all_stacks": {"electron_barrier_ev": 2.508, "hole_barrier_ev": 3.51, "percent_with_a_gap": 100.0}, "partly_crystallised": false, "strongest_bragg_peak_of_the_cations": 0.176, "mean_atom_of_the_channel_faces": {"bonds_to_insulator_anions": 2.0, "bonds_to_insulator_cations": 0.312, "bonds_along_the_face": 0.0, "share_with_under_four_bonds": 0.0}, "largest_force_left_ev_angstrom": 0.07, "without_the_dft_melt": {"electron_barrier_ev": 2.31, "hole_barrier_ev": 3.708}, "share_of_face_bonds_that_outlasted_the_dft_melt": 0.16, "share_of_insulator_bonds_that_outlasted_it": 0.13, "oxygen_oxygen_bonds": 0, "structure_from_learned_potential": {"lattice_angstrom": [[11.336, 0.0, 0.0], [0.0, 11.336, 0.0], [0.0, 0.0, 31.176]], "sites_fractional": [["Ga", 0.0237, 0.0288, 0.4551], ["Ga", 0.2366, 0.2487, 0.4585], ["Ga", 0.0396, 0.5067, 0.4632], ["Ga", 0.2519, 0.7453, 0.4509], ["Ga", 0.4529, 0.9839, 0.4636], ["Ga", 0.7685, 0.2555, 0.4448], ["Ga", 0.5342, 0.5184, 0.4633], ["Ga", 0.7418, 0.7602, 0.443], ["As", 0.1299, 0.3792, 0.4092], ["As", 0.3729, 0.1311, 0.4137], ["As", 0.1244, 0.8779, 0.4106], ["As", 0.3861, 0.6192, 0.4113], ["As", 0.6272, 0.3824, 0.4092], ["As", 0.885, 0.1201, 0.4049], ["As", 0.6088, 0.8942, 0.4105], ["As", 0.8911, 0.6269, 0.4144], ["Ga", 0.0031, 0.2549, 0.3629], ["Ga", 0.2515, 0.0026, 0.3651], ["Ga", 0.0017, 0.7526, 0.3646], ["Ga", 0.2564, 0.5028, 0.3644], ["Ga", 0.5016, 0.2534, 0.3654], ["Ga", 0.7496, 0.0011, 0.363], ["Ga", 0.4993, 0.751, 0.3644], ["Ga", 0.7561, 0.5047, 0.3654], ["As", 0.125, 0.125, 0.3182], ["As", 0.375, 0.375, 0.3182], ["As", 0.125, 0.625, 0.3182], ["As", 0.375, 0.875, 0.3182], ["As", 0.625, 0.125, 0.3182], ["As", 0.875, 0.375, 0.3182], ["As", 0.625, 0.625, 0.3182], ["As", 0.875, 0.875, 0.3182], ["Ga", 0.0, 0.0, 0.2727], ["Ga", 0.25, 0.25, 0.2727], ["Ga", 0.0, 0.5, 0.2727], ["Ga", 0.25, 0.75, 0.2727], ["Ga", 0.5, 0.0, 0.2727], ["Ga", 0.75, 0.25, 0.2727], ["Ga", 0.5, 0.5, 0.2727], ["Ga", 0.75, 0.75, 0.2727], ["As", 0.125, 0.375, 0.2273], ["As", 0.375, 0.125, 0.2273], ["As", 0.125, 0.875, 0.2273], ["As", 0.375, 0.625, 0.2273], ["As", 0.625, 0.375, 0.2273], ["As", 0.875, 0.125, 0.2273], ["As", 0.625, 0.875, 0.2273], ["As", 0.875, 0.625, 0.2273], ["Ga", 0.0, 0.25, 0.1818], ["Ga", 0.25, 0.0, 0.1818], ["Ga", 0.0, 0.75, 0.1818], ["Ga", 0.25, 0.5, 0.1818], ["Ga", 0.5, 0.25, 0.1818], ["Ga", 0.75, 0.0, 0.1818], ["Ga", 0.5, 0.75, 0.1818], ["Ga", 0.75, 0.5, 0.1818], ["As", 0.125, 0.125, 0.1364], ["As", 0.375, 0.375, 0.1364], ["As", 0.125, 0.625, 0.1364], ["As", 0.375, 0.875, 0.1364], ["As", 0.625, 0.125, 0.1364], ["As", 0.875, 0.375, 0.1364], ["As", 0.625, 0.625, 0.1364], ["As", 0.875, 0.875, 0.1364], ["Ga", 0.9999, 0.0062, 0.0908], ["Ga", 0.2464, 0.2525, 0.0873], ["Ga", 0.0085, 0.4919, 0.0894], ["Ga", 0.2588, 0.7435, 0.0931], ["Ga", 0.4956, 0.0055, 0.0911], ["Ga", 0.7567, 0.2452, 0.0897], ["Ga", 0.5005, 0.499, 0.09], ["Ga", 0.7465, 0.7527, 0.0935], ["As", 0.1323, 0.377, 0.0344], ["As", 0.3573, 0.1136, 0.0413], ["As", 0.1414, 0.8763, 0.0522], ["As", 0.385, 0.6334, 0.0429], ["As", 0.6282, 0.3779, 0.0436], ["As", 0.8898, 0.1345, 0.0428], ["As", 0.6305, 0.8844, 0.0489], ["As", 0.8807, 0.6306, 0.0523], ["Ga", 0.991, 0.2718, 0.9814], ["Ga", 0.2529, 0.9532, 0.9915], ["Ga", 0.0148, 0.7527, 0.0112], ["Ga", 0.2426, 0.5416, 0.995], ["Ga", 0.5239, 0.2119, 0.0116], ["Ga", 0.7881, 0.9715, 0.0065], ["Ga", 0.4986, 0.7811, 0.0014], ["Ga", 0.778, 0.5001, 0.0057], ["Al", 0.9278, 0.1554, 0.5898], ["Al", 0.0923, 0.9094, 0.7375], ["Al", 0.6524, 0.4452, 0.6751], ["O", 0.1379, 0.9107, 0.831], ["O", 0.6639, 0.1591, 0.8922], ["Al", 0.1563, 0.7517, 0.833], ["Al", 0.7224, 0.0258, 0.6252], ["O", 0.6423, 0.4489, 0.6101], ["O", 0.169, 0.9484, 0.5433], ["O", 0.8856, 0.185, 0.7248], ["O", 0.1443, 0.9622, 0.9481], ["O", 0.8599, 0.7564, 0.696], ["O", 0.5661, 0.2081, 0.5736], ["Al", 0.1516, 0.3335, 0.6583], ["Al", 0.6127, 0.8884, 0.7686], ["O", 0.7085, 0.1631, 0.8049], ["Al", 0.0688, 0.862, 0.576], ["Al", 0.9131, 0.456, 0.7752], ["Al", 0.5808, 0.6114, 0.7262], ["Al", 0.4279, 0.6625, 0.5542], ["Al", 0.2451, 0.113, 0.7212], ["O", 0.7459, 0.9713, 0.7472], ["O", 0.4192, 0.561, 0.8349], ["Al", 0.1724, 0.4638, 0.7913], ["O", 0.6064, 0.4611, 0.7374], ["O", 0.8833, 0.3598, 0.4643], ["Al", 0.9908, 0.5922, 0.8499], ["O", 0.6189, 0.9605, 0.5892], ["O", 0.0067, 0.5713, 0.9057], ["O", 0.7541, 0.7588, 0.8883], ["Al", 0.8607, 0.9142, 0.7105], ["O", 0.4231, 0.6165, 0.6086], ["O", 0.5151, 0.0025, 0.7755], ["Al", 0.3675, 0.9677, 0.6457], ["Al", 0.155, 0.9212, 0.8908], ["O", 0.3285, 0.1071, 0.8113], ["Al", 0.6228, 0.8096, 0.5984], ["O", 0.6425, 0.6433, 0.4729], ["O", 0.7994, 0.577, 0.9527], ["Al", 0.9684, 0.7181, 0.7327], ["O", 0.6121, 0.7568, 0.7394], ["O", 0.4322, 0.5573, 0.5138], ["O", 0.0564, 0.6974, 0.5693], ["O", 0.5854, 0.5572, 0.9084], ["Al", 0.6484, 0.0565, 0.9315], ["Al", 0.7537, 0.1283, 0.7543], ["Al", 0.041, 0.2641, 0.7315], ["O", 0.1261, 0.1692, 0.8623], ["O", 0.0471, 0.3777, 0.774], ["Al", 0.4529, 0.143, 0.7775], ["O", 0.7548, 0.7331, 0.6108], ["O", 0.2776, 0.3537, 0.5012], ["O", 0.3103, 0.7874, 0.8103], ["O", 0.1702, 0.7547, 0.8908], ["O", 0.4843, 0.2937, 0.7937], ["Al", 0.3108, 0.502, 0.6139], ["O", 0.9404, 0.5904, 0.756], ["Al", 0.2815, 0.9522, 0.8118], ["Al", 0.9127, 0.3374, 0.5174], ["Al", 0.8968, 0.4576, 0.9286], ["O", 0.3412, 0.8206, 0.6652], ["Al", 0.2057, 0.2065, 0.8174], ["O", 0.5435, 0.3709, 0.508], ["O", 0.8111, 0.0588, 0.5785], ["O", 0.7778, 0.3571, 0.5475], ["Al", 0.1738, 0.6385, 0.5402], ["O", 0.8759, 0.3886, 0.9823], ["Al", 0.8935, 0.6856, 0.5834], ["O", 0.3124, 0.9467, 0.8798], ["O", 0.6932, 0.1478, 0.6579], ["Al", 0.7646, 0.4861, 0.5794], ["O", 0.036, 0.4371, 0.5206], ["Al", 0.9395, 0.4074, 0.6429], ["O", 0.9869, 0.1393, 0.9435], ["Al", 0.4365, 0.7193, 0.8318], ["O", 0.9008, 0.2479, 0.6325], ["Al", 0.8062, 0.3572, 0.8405], ["Al", 0.1484, 0.3629, 0.5558], ["O", 0.4584, 0.395, 0.8855], ["O", 0.7924, 0.6098, 0.5447], ["O", 0.7887, 0.9991, 0.9477], ["O", 0.405, 0.3915, 0.5851], ["O", 0.2861, 0.5561, 0.9325], ["O", 0.7742, 0.9543, 0.8503], ["Al", 0.8839, 0.8429, 0.8666], ["O", 0.9723, 0.7412, 0.8394], ["O", 0.7964, 0.3903, 0.6769], ["O", 0.2013, 0.2175, 0.5623], ["O", 0.2429, 0.0261, 0.6701], ["O", 0.5665, 0.7888, 0.6492], ["Al", 0.4008, 0.4067, 0.5279], ["O", 0.8893, 0.5297, 0.6105], ["O", 0.3771, 0.9494, 0.59], ["O", 0.289, 0.4079, 0.6612], ["Al", 0.7238, 0.7482, 0.6681], ["O", 0.4377, 0.6061, 0.7001], ["O", 0.2953, 0.7431, 0.5493], ["Al", 0.8073, 0.2366, 0.6782], ["O", 0.9788, 0.2167, 0.5425], ["Al", 0.099, 0.0105, 0.6497], ["Al", 0.6483, 0.2697, 0.5282], ["Al", 0.1445, 0.6328, 0.9233], ["Al", 0.6512, 0.8632, 0.8664], ["O", 0.226, 0.9715, 0.753], ["O", 0.9863, 0.9243, 0.8959], ["O", 0.1199, 0.8581, 0.6298], ["O", 0.9059, 0.4778, 0.8326], ["O", 0.8825, 0.2194, 0.8576], ["O", 0.1202, 0.6552, 0.9789], ["O", 0.0144, 0.3482, 0.9232], ["Al", 0.1944, 0.7614, 0.6647], ["O", 0.564, 0.7389, 0.553], ["Al", 0.3206, 0.9062, 0.5373], ["O", 0.7996, 0.355, 0.7782], ["Al", 0.5343, 0.335, 0.6075], ["Al", 0.4397, 0.7041, 0.6559], ["O", 0.399, 0.1594, 0.7226], ["O", 0.4326, 0.7274, 0.8894], ["Al", 0.4959, 0.0571, 0.5778], ["O", 0.4465, 0.0198, 0.5223], ["Al", 0.6363, 0.34, 0.7757], ["O", 0.3837, 0.8703, 0.9679], ["Al", 0.2998, 0.5284, 0.6992], ["O", 0.0824, 0.378, 0.6104], ["O", 0.5712, 0.8078, 0.8219], ["O", 0.2366, 0.6147, 0.6554], ["Al", 0.6893, 0.6615, 0.9283], ["Al", 0.7621, 0.1165, 0.8532], ["O", 0.7577, 0.8357, 0.5053], ["O", 0.1384, 0.2013, 0.687], ["O", 0.2605, 0.3587, 0.8211], ["O", 0.2276, 0.5087, 0.5652], ["O", 0.4758, 0.0819, 0.6437], ["O", 0.5379, 0.328, 0.6638], ["O", 0.651, 0.3982, 0.8315], ["O", 0.6362, 0.2159, 0.7313], ["Al", 0.619, 0.4161, 0.8859], ["O", 0.134, 0.5903, 0.8245], ["O", 0.2528, 0.5089, 0.7489], ["Al", 0.843, 0.9441, 0.5363], ["O", 0.1379, 0.13, 0.4809], ["O", 0.6689, 0.6013, 0.6793], ["O", 0.3444, 0.8613, 0.4807], ["O", 0.7744, 0.402, 0.8971], ["O", 0.1156, 0.7636, 0.7136], ["O", 0.5894, 0.1045, 0.9791], ["O", 0.7104, 0.1768, 0.4918], ["O", 0.9131, 0.8464, 0.5722], ["O", 0.9571, 0.8604, 0.7583], ["O", 0.1518, 0.6359, 0.4839], ["Al", 0.5341, 0.1809, 0.6861], ["Al", 0.9665, 0.984, 0.947], ["Al", 0.6888, 0.7028, 0.5212], ["O", 0.0078, 0.9831, 0.6948], ["Al", 0.0093, 0.2174, 0.8924], ["Al", 0.4177, 0.8737, 0.911], ["O", 0.0447, 0.0571, 0.5999], ["O", 0.961, 0.0008, 0.5081], ["O", 0.0294, 0.3883, 0.6898], ["O", 0.9299, 0.8792, 0.9886], ["Al", 0.4136, 0.3956, 0.8299], ["O", 0.5641, 0.936, 0.9052], ["Al", 0.4261, 0.5607, 0.8969], ["O", 0.6075, 0.7394, 0.9639], ["O", 0.1515, 0.1856, 0.7636], ["O", 0.7648, 0.9214, 0.663], ["Al", 0.1134, 0.1072, 0.5391]]}, "structure_after_r2scan_melt": {"lattice_angstrom": [[11.336, 0.0, 0.0], [0.0, 11.336, 0.0], [0.0, 0.0, 31.176]], "sites_fractional": [["Ga", 0.0293, 0.0202, 0.456], ["Ga", 0.2409, 0.2313, 0.4573], ["Ga", 0.9914, 0.4784, 0.4506], ["Ga", 0.2697, 0.7629, 0.4548], ["Ga", 0.4809, 0.9676, 0.4655], ["Ga", 0.7773, 0.2541, 0.4563], ["Ga", 0.5322, 0.5397, 0.4609], ["Ga", 0.739, 0.7604, 0.4534], ["As", 0.1315, 0.3704, 0.4089], ["As", 0.3809, 0.1132, 0.4157], ["As", 0.1283, 0.876, 0.4122], ["As", 0.3841, 0.6247, 0.4098], ["As", 0.6277, 0.375, 0.417], ["As", 0.8833, 0.1218, 0.4091], ["As", 0.6147, 0.8774, 0.409], ["As", 0.8734, 0.6288, 0.4121], ["Ga", 0.9997, 0.2516, 0.3628], ["Ga", 0.254, 0.0037, 0.3653], ["Ga", 0.0009, 0.7513, 0.3652], ["Ga", 0.252, 0.4999, 0.3647], ["Ga", 0.4968, 0.2487, 0.3676], ["Ga", 0.7483, 0.0025, 0.364], ["Ga", 0.5008, 0.7516, 0.3626], ["Ga", 0.7461, 0.4983, 0.3669], ["As", 0.125, 0.125, 0.3182], ["As", 0.375, 0.375, 0.3182], ["As", 0.125, 0.625, 0.3182], ["As", 0.375, 0.875, 0.3182], ["As", 0.625, 0.125, 0.3182], ["As", 0.875, 0.375, 0.3182], ["As", 0.625, 0.625, 0.3182], ["As", 0.875, 0.875, 0.3182], ["Ga", 0.0, 0.0, 0.2727], ["Ga", 0.25, 0.25, 0.2727], ["Ga", 0.0, 0.5, 0.2727], ["Ga", 0.25, 0.75, 0.2727], ["Ga", 0.5, 0.0, 0.2727], ["Ga", 0.75, 0.25, 0.2727], ["Ga", 0.5, 0.5, 0.2727], ["Ga", 0.75, 0.75, 0.2727], ["As", 0.125, 0.375, 0.2273], ["As", 0.375, 0.125, 0.2273], ["As", 0.125, 0.875, 0.2273], ["As", 0.375, 0.625, 0.2273], ["As", 0.625, 0.375, 0.2273], ["As", 0.875, 0.125, 0.2273], ["As", 0.625, 0.875, 0.2273], ["As", 0.875, 0.625, 0.2273], ["Ga", 0.0, 0.25, 0.1818], ["Ga", 0.25, 0.0, 0.1818], ["Ga", 0.0, 0.75, 0.1818], ["Ga", 0.25, 0.5, 0.1818], ["Ga", 0.5, 0.25, 0.1818], ["Ga", 0.75, 0.0, 0.1818], ["Ga", 0.5, 0.75, 0.1818], ["Ga", 0.75, 0.5, 0.1818], ["As", 0.125, 0.125, 0.1364], ["As", 0.375, 0.375, 0.1364], ["As", 0.125, 0.625, 0.1364], ["As", 0.375, 0.875, 0.1364], ["As", 0.625, 0.125, 0.1364], ["As", 0.875, 0.375, 0.1364], ["As", 0.625, 0.625, 0.1364], ["As", 0.875, 0.875, 0.1364], ["Ga", 0.0014, 0.9989, 0.0912], ["Ga", 0.2468, 0.2499, 0.0858], ["Ga", 0.007, 0.4969, 0.0902], ["Ga", 0.2566, 0.7431, 0.0906], ["Ga", 0.496, 0.9969, 0.0902], ["Ga", 0.7554, 0.2457, 0.0915], ["Ga", 0.5032, 0.4963, 0.0913], ["Ga", 0.7532, 0.747, 0.0917], ["As", 0.1298, 0.385, 0.0385], ["As", 0.3733, 0.1128, 0.0407], ["As", 0.1263, 0.8719, 0.0469], ["As", 0.382, 0.6187, 0.0428], ["As", 0.6298, 0.3689, 0.0457], ["As", 0.8817, 0.1295, 0.0445], ["As", 0.6282, 0.8728, 0.0458], ["As", 0.8743, 0.6174, 0.0442], ["Ga", 0.9971, 0.2607, 0.9932], ["Ga", 0.2677, 0.9585, 0.9966], ["Ga", 0.0118, 0.7373, 0.004], ["Ga", 0.2365, 0.5352, 0.9898], ["Ga", 0.5222, 0.227, 0.0024], ["Ga", 0.7413, 0.0175, 0.0048], ["Ga", 0.4977, 0.7541, 0.9994], ["Ga", 0.77, 0.4683, 0.0012], ["Al", 0.9185, 0.5834, 0.5954], ["Al", 0.123, 0.6554, 0.6964], ["Al", 0.4323, 0.0273, 0.7385], ["O", 0.0173, 0.3904, 0.7196], ["O", 0.0708, 0.0718, 0.874], ["Al", 0.0573, 0.8929, 0.8455], ["Al", 0.7396, 0.9021, 0.6024], ["O", 0.8198, 0.2263, 0.7242], ["O", 0.2214, 0.6994, 0.5069], ["O", 0.2668, 0.3151, 0.7978], ["O", 0.7062, 0.3567, 0.8801], ["O", 0.0137, 0.6395, 0.7388], ["O", 0.634, 0.4101, 0.6466], ["Al", 0.0876, 0.2578, 0.712], ["Al", 0.1481, 0.0802, 0.9226], ["O", 0.44, 0.1754, 0.7552], ["Al", 0.8037, 0.1958, 0.5769], ["Al", 0.5575, 0.2597, 0.7748], ["Al", 0.1974, 0.4495, 0.8018], ["Al", 0.4144, 0.3445, 0.5206], ["Al", 0.0736, 0.1207, 0.5373], ["O", 0.5806, 0.5333, 0.7923], ["O", 0.0559, 0.9483, 0.7039], ["Al", 0.6043, 0.4515, 0.8479], ["O", 0.1916, 0.5295, 0.6697], ["O", 0.03, 0.5081, 0.5098], ["Al", 0.9419, 0.7583, 0.7658], ["O", 0.8069, 0.8013, 0.64], ["O", 0.9172, 0.2569, 0.9024], ["O", 0.7665, 0.9651, 0.9468], ["Al", 0.0252, 0.0129, 0.7556], ["O", 0.8187, 0.0131, 0.6789], ["O", 0.0765, 0.7223, 0.869], ["Al", 0.3496, 0.2896, 0.6177], ["Al", 0.4175, 0.2202, 0.9135], ["O", 0.4323, 0.9084, 0.8771], ["Al", 0.8285, 0.1821, 0.7768], ["O", 0.0286, 0.6771, 0.5755], ["O", 0.2139, 0.5447, 0.8536], ["Al", 0.3219, 0.8013, 0.5444], ["O", 0.4396, 0.946, 0.7892], ["O", 0.5945, 0.3647, 0.7336], ["O", 0.8503, 0.2329, 0.6302], ["O", 0.5418, 0.7207, 0.9397], ["Al", 0.9152, 0.1129, 0.8719], ["Al", 0.5507, 0.8448, 0.7755], ["Al", 0.6523, 0.2172, 0.8543], ["O", 0.2327, 0.7588, 0.7157], ["O", 0.2378, 0.2944, 0.7168], ["Al", 0.0467, 0.5617, 0.8576], ["O", 0.9988, 0.9323, 0.6217], ["O", 0.8746, 0.3787, 0.4759], ["O", 0.5485, 0.3204, 0.8265], ["O", 0.1425, 0.673, 0.9762], ["O", 0.3644, 0.3263, 0.8774], ["Al", 0.5263, 0.0676, 0.6442], ["O", 0.5625, 0.7177, 0.6454], ["Al", 0.2449, 0.7182, 0.8512], ["Al", 0.6991, 0.4463, 0.6003], ["Al", 0.986, 0.3258, 0.8571], ["O", 0.765, 0.1542, 0.5057], ["Al", 0.3364, 0.666, 0.7477], ["O", 0.1663, 0.0818, 0.5818], ["O", 0.8044, 0.8679, 0.4882], ["O", 0.6173, 0.1758, 0.67], ["Al", 0.5245, 0.8117, 0.5968], ["O", 0.94, 0.4728, 0.8814], ["Al", 0.7805, 0.1678, 0.6752], ["O", 0.1788, 0.9328, 0.9435], ["O", 0.6458, 0.1791, 0.5804], ["Al", 0.7179, 0.6769, 0.6558], ["O", 0.831, 0.5821, 0.5458], ["Al", 0.0052, 0.288, 0.6171], ["O", 0.2162, 0.8732, 0.8406], ["Al", 0.3447, 0.9664, 0.8341], ["O", 0.979, 0.2184, 0.5648], ["Al", 0.497, 0.6384, 0.8223], ["Al", 0.1332, 0.6059, 0.5373], ["O", 0.4519, 0.2996, 0.9585], ["O", 0.7936, 0.5683, 0.6276], ["O", 0.4638, 0.5365, 0.865], ["O", 0.2342, 0.5522, 0.5747], ["O", 0.7388, 0.5259, 0.9461], ["O", 0.6756, 0.584, 0.8658], ["Al", 0.9599, 0.4914, 0.7542], ["O", 0.0351, 0.8779, 0.7881], ["O", 0.9155, 0.2184, 0.8224], ["O", 0.797, 0.3662, 0.5647], ["O", 0.4739, 0.7492, 0.74], ["O", 0.8649, 0.8243, 0.7225], ["Al", 0.0952, 0.0494, 0.6349], ["O", 0.0058, 0.4533, 0.6068], ["O", 0.4612, 0.9911, 0.6865], ["O", 0.2736, 0.3038, 0.5069], ["Al", 0.1648, 0.4761, 0.6163], ["O", 0.8748, 0.0327, 0.7674], ["O", 0.3662, 0.865, 0.488], ["Al", 0.2547, 0.2352, 0.8513], ["O", 0.4059, 0.9092, 0.5786], ["Al", 0.2982, 0.4391, 0.7031], ["Al", 0.672, 0.498, 0.7482], ["Al", 0.3323, 0.4723, 0.8882], ["Al", 0.8604, 0.8654, 0.9175], ["O", 0.0448, 0.7409, 0.6581], ["O", 0.6006, 0.7599, 0.8204], ["O", 0.1988, 0.8434, 0.5756], ["O", 0.0935, 0.1526, 0.755], ["O", 0.5498, 0.1505, 0.8939], ["O", 0.1345, 0.3285, 0.8619], ["O", 0.8736, 0.367, 0.9726], ["Al", 0.0802, 0.803, 0.6061], ["O", 0.4391, 0.4981, 0.5074], ["Al", 0.3016, 0.0053, 0.6], ["O", 0.0401, 0.4828, 0.8063], ["Al", 0.4388, 0.5417, 0.5628], ["Al", 0.931, 0.8733, 0.6707], ["O", 0.6434, 0.9324, 0.7478], ["O", 0.2831, 0.7337, 0.9068], ["Al", 0.606, 0.1537, 0.5281], ["O", 0.572, 0.0153, 0.5093], ["Al", 0.5578, 0.3208, 0.6792], ["O", 0.3923, 0.8607, 0.9741], ["Al", 0.667, 0.0766, 0.9222], ["O", 0.9778, 0.0105, 0.5128], ["O", 0.9203, 0.9302, 0.8716], ["O", 0.668, 0.7819, 0.5701], ["Al", 0.2664, 0.1821, 0.7635], ["Al", 0.7835, 0.9552, 0.7304], ["O", 0.4312, 0.699, 0.5663], ["O", 0.1948, 0.3253, 0.6161], ["O", 0.9797, 0.8024, 0.9489], ["O", 0.5322, 0.2622, 0.5027], ["O", 0.5996, 0.945, 0.6202], ["O", 0.4047, 0.3482, 0.6675], ["O", 0.2728, 0.0258, 0.737], ["O", 0.6813, 0.179, 0.7976], ["Al", 0.8303, 0.3898, 0.9161], ["O", 0.2873, 0.4954, 0.939], ["O", 0.2824, 0.1066, 0.8203], ["Al", 0.8228, 0.9958, 0.517], ["O", 0.1313, 0.1298, 0.4828], ["O", 0.667, 0.6105, 0.7062], ["O", 0.4131, 0.3852, 0.5771], ["O", 0.6348, 0.1209, 0.977], ["O", 0.2438, 0.5328, 0.756], ["O", 0.0813, 0.1498, 0.9655], ["O", 0.6033, 0.5373, 0.5682], ["O", 0.3945, 0.133, 0.6153], ["O", 0.4054, 0.5636, 0.7068], ["O", 0.6453, 0.6487, 0.4859], ["Al", 0.2157, 0.9199, 0.7027], ["Al", 0.7406, 0.7104, 0.842], ["Al", 0.6845, 0.6488, 0.5413], ["O", 0.7572, 0.1062, 0.878], ["Al", 0.1425, 0.7759, 0.9322], ["Al", 0.4155, 0.8164, 0.9195], ["O", 0.8124, 0.4787, 0.7655], ["O", 0.807, 0.0128, 0.5726], ["O", 0.0574, 0.186, 0.6589], ["O", 0.76, 0.7591, 0.8977], ["Al", 0.5189, 0.6597, 0.6958], ["O", 0.8597, 0.7177, 0.8096], ["Al", 0.6686, 0.6429, 0.9188], ["O", 0.3546, 0.6924, 0.8079], ["O", 0.2874, 0.1358, 0.906], ["O", 0.2269, 0.9693, 0.6486], ["Al", 0.8864, 0.4424, 0.5271]]}, "structure_after_r2scan": {"lattice_angstrom": [[11.336, 0.0, 0.0], [0.0, 11.336, 0.0], [0.0, 0.0, 31.176]], "sites_fractional": [["Ga", 0.0251, 0.023, 0.4562], ["Ga", 0.2358, 0.2326, 0.459], ["Ga", 0.9926, 0.4813, 0.451], ["Ga", 0.2694, 0.7651, 0.4556], ["Ga", 0.4805, 0.9689, 0.4661], ["Ga", 0.7758, 0.2571, 0.4568], ["Ga", 0.5296, 0.5401, 0.4612], ["Ga", 0.7372, 0.76, 0.4534], ["As", 0.1306, 0.3691, 0.4093], ["As", 0.3768, 0.1173, 0.4164], ["As", 0.1273, 0.876, 0.4123], ["As", 0.3826, 0.6282, 0.411], ["As", 0.6271, 0.3784, 0.417], ["As", 0.8817, 0.124, 0.4088], ["As", 0.6111, 0.8775, 0.4088], ["As", 0.8752, 0.6299, 0.4122], ["Ga", 0.0014, 0.2513, 0.3627], ["Ga", 0.2539, 0.003, 0.3659], ["Ga", 0.0001, 0.7508, 0.3652], ["Ga", 0.2533, 0.5014, 0.3649], ["Ga", 0.4993, 0.2496, 0.3688], ["Ga", 0.7469, 0.9988, 0.365], ["Ga", 0.4989, 0.7504, 0.3624], ["Ga", 0.7491, 0.4987, 0.3664], ["As", 0.125, 0.125, 0.3182], ["As", 0.375, 0.375, 0.3182], ["As", 0.125, 0.625, 0.3182], ["As", 0.375, 0.875, 0.3182], ["As", 0.625, 0.125, 0.3182], ["As", 0.875, 0.375, 0.3182], ["As", 0.625, 0.625, 0.3182], ["As", 0.875, 0.875, 0.3182], ["Ga", 0.0, 0.0, 0.2727], ["Ga", 0.25, 0.25, 0.2727], ["Ga", 0.0, 0.5, 0.2727], ["Ga", 0.25, 0.75, 0.2727], ["Ga", 0.5, 0.0, 0.2727], ["Ga", 0.75, 0.25, 0.2727], ["Ga", 0.5, 0.5, 0.2727], ["Ga", 0.75, 0.75, 0.2727], ["As", 0.125, 0.375, 0.2273], ["As", 0.375, 0.125, 0.2273], ["As", 0.125, 0.875, 0.2273], ["As", 0.375, 0.625, 0.2273], ["As", 0.625, 0.375, 0.2273], ["As", 0.875, 0.125, 0.2273], ["As", 0.625, 0.875, 0.2273], ["As", 0.875, 0.625, 0.2273], ["Ga", 0.0, 0.25, 0.1818], ["Ga", 0.25, 0.0, 0.1818], ["Ga", 0.0, 0.75, 0.1818], ["Ga", 0.25, 0.5, 0.1818], ["Ga", 0.5, 0.25, 0.1818], ["Ga", 0.75, 0.0, 0.1818], ["Ga", 0.5, 0.75, 0.1818], ["Ga", 0.75, 0.5, 0.1818], ["As", 0.125, 0.125, 0.1364], ["As", 0.375, 0.375, 0.1364], ["As", 0.125, 0.625, 0.1364], ["As", 0.375, 0.875, 0.1364], ["As", 0.625, 0.125, 0.1364], ["As", 0.875, 0.375, 0.1364], ["As", 0.625, 0.625, 0.1364], ["As", 0.875, 0.875, 0.1364], ["Ga", 0.9984, 0.0047, 0.0904], ["Ga", 0.2474, 0.2518, 0.0856], ["Ga", 0.005, 0.4962, 0.0887], ["Ga", 0.2523, 0.7476, 0.0902], ["Ga", 0.4955, 0.9996, 0.0898], ["Ga", 0.7516, 0.2489, 0.0909], ["Ga", 0.4992, 0.4994, 0.0893], ["Ga", 0.7507, 0.7487, 0.0907], ["As", 0.124, 0.384, 0.0363], ["As", 0.3663, 0.1106, 0.0407], ["As", 0.1215, 0.8739, 0.0467], ["As", 0.3738, 0.6228, 0.041], ["As", 0.6262, 0.371, 0.0451], ["As", 0.879, 0.1318, 0.0432], ["As", 0.6277, 0.8736, 0.0442], ["As", 0.8724, 0.6216, 0.0438], ["Ga", 0.9879, 0.2602, 0.9903], ["Ga", 0.2574, 0.9556, 0.9937], ["Ga", 0.0034, 0.7442, 0.0016], ["Ga", 0.2271, 0.5388, 0.9893], ["Ga", 0.5156, 0.2272, 0.0026], ["Ga", 0.7358, 0.0193, 0.0024], ["Ga", 0.4926, 0.7609, 0.9992], ["Ga", 0.7698, 0.4748, 0.0001], ["Al", 0.9133, 0.5907, 0.5947], ["Al", 0.113, 0.6595, 0.6977], ["Al", 0.4176, 0.0367, 0.7394], ["O", 0.009, 0.4058, 0.7197], ["O", 0.0631, 0.0788, 0.8696], ["Al", 0.0545, 0.9346, 0.843], ["Al", 0.7309, 0.9091, 0.603], ["O", 0.8121, 0.2398, 0.7217], ["O", 0.2171, 0.7079, 0.5084], ["O", 0.253, 0.322, 0.7986], ["O", 0.694, 0.3623, 0.8788], ["O", 0.0057, 0.6497, 0.7407], ["O", 0.6295, 0.4163, 0.6459], ["Al", 0.0761, 0.2726, 0.7115], ["Al", 0.1421, 0.0841, 0.9199], ["O", 0.4268, 0.1865, 0.7543], ["Al", 0.7963, 0.2045, 0.575], ["Al", 0.5456, 0.2688, 0.7739], ["Al", 0.1876, 0.4586, 0.7989], ["Al", 0.4097, 0.3467, 0.521], ["Al", 0.065, 0.118, 0.5385], ["O", 0.5707, 0.5417, 0.7928], ["O", 0.0502, 0.964, 0.7014], ["Al", 0.592, 0.4604, 0.8476], ["O", 0.1823, 0.5373, 0.6689], ["O", 0.0277, 0.5129, 0.5107], ["Al", 0.9367, 0.7744, 0.7672], ["O", 0.7987, 0.8073, 0.641], ["O", 0.9025, 0.255, 0.9003], ["O", 0.7588, 0.9716, 0.9439], ["Al", 0.0162, 0.0283, 0.7523], ["O", 0.8075, 0.02, 0.6772], ["O", 0.0772, 0.7096, 0.8738], ["Al", 0.3404, 0.2905, 0.6174], ["Al", 0.406, 0.2284, 0.9132], ["O", 0.4257, 0.919, 0.8774], ["Al", 0.8164, 0.1945, 0.7742], ["O", 0.0258, 0.6856, 0.5757], ["O", 0.2119, 0.5473, 0.8494], ["Al", 0.3198, 0.8048, 0.5441], ["O", 0.43, 0.9523, 0.7886], ["O", 0.5801, 0.3728, 0.7328], ["O", 0.8451, 0.2402, 0.6291], ["O", 0.5356, 0.7245, 0.9395], ["Al", 0.8977, 0.1176, 0.8693], ["Al", 0.5429, 0.8539, 0.7758], ["Al", 0.64, 0.2255, 0.8527], ["O", 0.2233, 0.767, 0.7177], ["O", 0.2282, 0.3056, 0.7172], ["Al", 0.0449, 0.5589, 0.8595], ["O", 0.9923, 0.9378, 0.6213], ["O", 0.8713, 0.3833, 0.4759], ["O", 0.5356, 0.3279, 0.8256], ["O", 0.1315, 0.6728, 0.9733], ["O", 0.355, 0.335, 0.877], ["Al", 0.5153, 0.07, 0.6457], ["O", 0.5562, 0.7236, 0.6451], ["Al", 0.2344, 0.7236, 0.8506], ["Al", 0.6936, 0.452, 0.5996], ["Al", 0.9736, 0.3289, 0.8566], ["O", 0.7613, 0.1577, 0.5059], ["Al", 0.3277, 0.6717, 0.7479], ["O", 0.1562, 0.0842, 0.5835], ["O", 0.7968, 0.8641, 0.4905], ["O", 0.6075, 0.1826, 0.6701], ["Al", 0.5174, 0.817, 0.5969], ["O", 0.9308, 0.4727, 0.8816], ["Al", 0.7717, 0.1769, 0.6737], ["O", 0.1738, 0.9338, 0.9399], ["O", 0.6412, 0.1927, 0.5785], ["Al", 0.7103, 0.6814, 0.6553], ["O", 0.8274, 0.5908, 0.5444], ["Al", 0.9995, 0.2897, 0.6157], ["O", 0.2048, 0.8812, 0.8416], ["Al", 0.338, 0.9759, 0.8352], ["O", 0.9703, 0.2217, 0.5637], ["Al", 0.4878, 0.6461, 0.8219], ["Al", 0.128, 0.6117, 0.5379], ["O", 0.4363, 0.2949, 0.9608], ["O", 0.7865, 0.5743, 0.6255], ["O", 0.4559, 0.5475, 0.8654], ["O", 0.2302, 0.5525, 0.5744], ["O", 0.7311, 0.529, 0.9451], ["O", 0.6712, 0.5905, 0.865], ["Al", 0.9488, 0.5019, 0.7559], ["O", 0.0277, 0.8999, 0.7874], ["O", 0.9046, 0.2242, 0.8209], ["O", 0.7903, 0.3728, 0.5633], ["O", 0.4687, 0.7528, 0.7409], ["O", 0.8633, 0.836, 0.7229], ["Al", 0.088, 0.053, 0.6387], ["O", 0.0002, 0.4584, 0.6062], ["O", 0.4498, 0.9954, 0.6883], ["O", 0.2698, 0.3079, 0.5071], ["Al", 0.1587, 0.4794, 0.6162], ["O", 0.8646, 0.0468, 0.7644], ["O", 0.3664, 0.8636, 0.4893], ["Al", 0.2446, 0.2436, 0.8513], ["O", 0.4029, 0.9149, 0.5769], ["Al", 0.2919, 0.4473, 0.7018], ["Al", 0.6624, 0.505, 0.7476], ["Al", 0.3246, 0.4824, 0.8874], ["Al", 0.8536, 0.8712, 0.9156], ["O", 0.0396, 0.7474, 0.6584], ["O", 0.5908, 0.7679, 0.8199], ["O", 0.1993, 0.8521, 0.5773], ["O", 0.0834, 0.1671, 0.7545], ["O", 0.5382, 0.1591, 0.8935], ["O", 0.1206, 0.3278, 0.864], ["O", 0.8666, 0.3664, 0.9708], ["Al", 0.0761, 0.8099, 0.6059], ["O", 0.4355, 0.4997, 0.5072], ["Al", 0.2898, 0.0029, 0.5993], ["O", 0.0318, 0.4905, 0.8064], ["Al", 0.4331, 0.5439, 0.5632], ["Al", 0.9233, 0.8791, 0.6704], ["O", 0.6383, 0.9392, 0.7485], ["O", 0.2825, 0.7366, 0.9049], ["Al", 0.6016, 0.1559, 0.5269], ["O", 0.5753, 0.0136, 0.5086], ["Al", 0.5488, 0.33, 0.6782], ["O", 0.388, 0.8691, 0.973], ["Al", 0.656, 0.0837, 0.921], ["O", 0.9679, 0.0127, 0.5125], ["O", 0.9096, 0.9416, 0.8696], ["O", 0.6616, 0.7884, 0.5705], ["Al", 0.2551, 0.1937, 0.7634], ["Al", 0.7734, 0.9642, 0.7292], ["O", 0.4248, 0.701, 0.5675], ["O", 0.1862, 0.3284, 0.6158], ["O", 0.9699, 0.8093, 0.9466], ["O", 0.5199, 0.2608, 0.5009], ["O", 0.5911, 0.9513, 0.6205], ["O", 0.396, 0.3562, 0.666], ["O", 0.2596, 0.0331, 0.7381], ["O", 0.6713, 0.1901, 0.7951], ["Al", 0.8191, 0.3942, 0.9145], ["O", 0.2727, 0.4985, 0.9378], ["O", 0.2767, 0.1145, 0.8194], ["Al", 0.8107, 0.9977, 0.5162], ["O", 0.1273, 0.1303, 0.4844], ["O", 0.6587, 0.6192, 0.7063], ["O", 0.4075, 0.386, 0.5774], ["O", 0.6289, 0.125, 0.9757], ["O", 0.2361, 0.5386, 0.7535], ["O", 0.0703, 0.1509, 0.9619], ["O", 0.5973, 0.5437, 0.5686], ["O", 0.3855, 0.1358, 0.6158], ["O", 0.3962, 0.5735, 0.7048], ["O", 0.6409, 0.6496, 0.486], ["Al", 0.209, 0.9239, 0.7033], ["Al", 0.7321, 0.7195, 0.841], ["Al", 0.6809, 0.655, 0.5417], ["O", 0.7401, 0.1116, 0.8747], ["Al", 0.1314, 0.7734, 0.9278], ["Al", 0.4092, 0.8204, 0.9184], ["O", 0.8019, 0.4867, 0.7663], ["O", 0.7977, 0.0181, 0.5719], ["O", 0.0501, 0.1938, 0.6604], ["O", 0.7544, 0.7648, 0.8968], ["Al", 0.512, 0.6695, 0.6956], ["O", 0.8528, 0.7275, 0.8093], ["Al", 0.6637, 0.6479, 0.9182], ["O", 0.3437, 0.6993, 0.8074], ["O", 0.2767, 0.1441, 0.9036], ["O", 0.2215, 0.9724, 0.65], ["Al", 0.8808, 0.4493, 0.5266]]}, "definitions": "The barrier for holes is the channel's valence edge less the insulator's, and that for electrons is the insulator's conduction edge less the channel's. By our own rule, the glass's valence edge passes over one filled level for every 20 anions, which in oxides usually puts it 0.2 to 0.7 eV under the highest, and with nitrogen can put it further. Its conduction edge passes over up to as many empty levels that are spread over fewer than ten atoms.", "run_times": ["r²SCAN and HSE06 on the channel's crystal in our DFT code (8 atoms): 46 s on 16 vCPUs (Intel Xeon).", "melt, quench and vibrations of the glass with PET-MAD, 6 runs (125 atoms): 1,840 to 2,189 s each on 4 vCPUs (Intel Xeon).", "r²SCAN relaxation of the glass in our DFT code, 6 runs (125 atoms): 111 to 282 s each on 16 vCPUs (AMD EPYC, Intel Xeon).", "levels of the glass in our DFT code, once with HSE06 and twice with dielectric-dependent PBE0, 6 runs (125 atoms): 141 to 354 s each on 16 vCPUs (AMD EPYC, Intel Xeon).", "melt and quench of the insulator on the channel with PET-MAD, 10 runs (255 atoms): 666 to 1,733 s each on 16 vCPUs (AMD EPYC, Intel Xeon).", "r²SCAN dynamics of the stack in our DFT code, 390 runs (255 atoms): 588 to 5,120 s each on 16 vCPUs (AMD EPYC, Intel Xeon).", "r²SCAN relaxation of the stack in our DFT code, 20 runs (255 atoms): 147 to 330 s each on 16 vCPUs (AMD EPYC, Intel Xeon)."]}